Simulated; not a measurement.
{"formula": "ScI3", "space_group": "R-3", "property": "refractive index and optical absorption", "method": {"name": "r²SCAN with spin–orbit coupling, by independent particles, with the shift that would give HSE06's gap without the coupling, and without excitons, local fields or phonons", "program": "dft", "known_error": "In our tests it missed 15 measured gaps of compounds of Tl, Pb or Bi by 0.4 eV on average, mostly too low, and eight refractive indices were 4% too high."}, "notes": ["Each transition is smeared by 0.1 eV, which limits how well an onset is placed.", "Local fields would lower the index and the absorption most for light polarised perpendicular to its layers. In our tests on four layered semiconductors, that index less the one within the layers was 0.2 to 0.6 too high, so a large birefringence may be half the real one, and a small one many times too small or of the wrong sign.", "The onsets share the error of HSE06's gap. In our tests on 150 semiconductors to which it gave 1 to 4 eV, HSE06 missed the measured gap by 0.3 eV on average, and was up to about 1 eV too narrow in ionic ones.", "The remaining notes are on the crystal's structure and ground state.", "The gap of a halide in r²SCAN+rVV10 is typically 25 to 35% too narrow, by our tests.", "With spin–orbit coupling a gap in r²SCAN+rVV10 is usually too narrow, so it needn't be nearer the real one than the gap without."], "values": {"refractive_index_at_long_wavelengths": 2.24, "electronic_permittivity": 5.03, "refractive_index_at_589_nm": 2.42, "refractive_index_at_589_nm_by_polarisation": {"across c": 2.45, "along c": 2.35}, "birefringence_at_long_wavelengths": 0.061, "birefringence_at_589_nm": 0.094, "abbe_number": 7.8, "onset_of_direct_absorption_at_1_per_μm_eV": 2.99, "onset_above_band_gap_eV": 0.3, "onset_of_direct_absorption_at_10_per_μm_eV": 3.09, "direct_absorption_at_589_nm_per_μm": 0, "efficiency_of_an_ideal_solar_cell_0.5_μm_thick_by_direct_absorption_percent": 4.1}, "structure": {"cell": {"a": 7.173, "c": 20.402}, "sites": [["Sc", "6c", 0, 0, 0.1664], ["I", "18f", 0.0007, 0.3459, 0.4182]], "relaxed_in": "r²SCAN+rVV10", "starting_structure": "a calculated one from the Materials Cloud three-dimensional crystals database, as copied in the data set Massive Atomic Diversity"}, "ground_state": {"method": "r²SCAN+rVV10", "program": "dft", "energy_above_hull_meV_per_atom": 0, "magnetic_order": "none"}, "notes_on_the_results": {"notes": ["Every transition is moved up by 0.74 eV, which without the coupling would make the least direct gap 3.29 eV, as in HSE06. The coupling narrows r²SCAN's least direct gap by 0.30 eV, to 2.26 eV, which the shift makes 2.99 eV. It narrows r²SCAN's band gap by 0.35 eV, and the same change turns the 3.04 eV in HSE06 into 2.69 eV.", "Up to 10 eV, the mean ε₂, smoothed, has peaks of 5.3 at 4.0 eV, 5.1 at 5.0 eV and 5.4 at 9.1 eV.", "Sunlight (AM1.5G) offers 4.1 mA/cm² above the band gap of 2.69 eV, of which a film 500 nm thick on a mirror, with no reflection at its front, absorbs 1.9 by direct transitions. With only the radiative loss of a perfect absorber with that gap, a film's efficiency would be 4.1%.", "Without the coupling, by the same functional and shift, absorption would reach 1 per μm at 3.29 eV, which is 0.25 eV above its band gap of 3.04 eV; the index at 589 nm would be 2.39; the Abbe number would be 9.1; a film's efficiency would be 2.1%."]}, "run_times": {"this_property": ["r²SCAN single point, 2 runs (8 atoms): 8 s (50 k-points) and 11 s (162 k-points) on 4 vCPUs (AMD EPYC).", "r²SCAN single point with band energies, 3 runs (8 atoms, 50 k-points): from 12 s (bands at 19 k-points) to 16 s (bands at 41 k-points) on 4 vCPUs (AMD EPYC), summing to 41 s.", "HSE06 single point with band energies (8 atoms, 50 k-points, bands at 3 k-points): 28 s on 16 vCPUs (AMD EPYC).", "r²SCAN+SOC single point with band energies (8 atoms, 50 k-points, with a search for the band edges over many further k-points): 11 s on 16 vCPUs (AMD EPYC).", "r²SCAN+SOC single point with independent-particle optics (8 atoms, 4×4×4 k-mesh, 12×12×12 k-mesh for the optics, 124 empty bands): 45 min on 16 vCPUs (AMD EPYC).", "r²SCAN single point with independent-particle optics (8 atoms, 4×4×4 k-mesh, 12×12×12 k-mesh for the optics, 62 empty bands): 1.9 min on 16 vCPUs (AMD EPYC).", "r²SCAN single point with independent-particle optics (8 atoms, 4×4×4 k-mesh, 62 empty bands): 14 min on 4 vCPUs (AMD EPYC).", "Together these used 14 vCPU-hours."]}}